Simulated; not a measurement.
{"formula": "C3H3O2Br", "space_group": "Cmc2_1", "property": "spin–orbit splittings at the band edges", "method": {"name": "r²SCAN with spin–orbit coupling", "program": "dft", "known_error": "In our tests on 11 semiconductors with no atom heavier than tellurium, r²SCAN's split-off energies were typically 5% under the measured ones (in Carrier and Wei, arXiv:cond-mat/0403409), while its gaps are usually too narrow, and its spin splittings have had only one test against measurement (Sakano et al., arXiv:1205.3005)."}, "notes": ["The bands, and so the gap, were made self-consistent with spin–orbit coupling, with no atom moved.", "Coordinates of k are in the reciprocal axes of the conventional cell.", "The remaining notes are on the crystal's structure and ground state.", "In a crystal of molecules, the gap in r²SCAN+rVV10 was typically 35 to 45% narrower than by G₀W₀ in our tests."], "values": {"r²SCAN_gap_without_the_coupling_eV": 3.18, "r²SCAN_gap_with_the_coupling_eV": 3.18, "valence_top_at": "near k = (0.03, 0.31, 0.03)", "conduction_bottom_at": "near k = (0.32, 0.01, 0.03)", "valence_spin_splitting_meV": 5, "conduction_spin_splitting_meV": 2}, "structure": {"cell": {"a": 6.16, "b": 10.655, "c": 6.343}, "sites": [["C", "4a", 0, 0.1377, 0], ["C", "4a", 0, 0.2152, 0.3519], ["C", "4a", 0, 0.2409, 0.1412], ["H", "4a", 0, 0.046, 0.0807], ["H", "4a", 0, 0.117, 0.3986], ["H", "4a", 0, 0.2536, 0.6414], ["O", "4a", 0, 0.1415, 0.805], ["O", "4a", 0, 0.299, 0.5009], ["Br", "4a", 0, 0.4061, 0.0363]], "relaxed_in": "r²SCAN+rVV10", "starting_structure": "a measured one from the Crystallography Open Database"}, "ground_state": {"method": "r²SCAN+rVV10", "program": "dft", "energy_above_hull_meV_per_atom": 289, "magnetic_order": "none"}, "notes_on_the_results": {"notes": ["Without the coupling, neither edge is a threefold level that lies clear of the other bands, so no split-off energy is given.", "Spins at the valence edge: the band's two branches lie 5.3 meV apart. The edge lies 0.184 Å⁻¹ from Γ, where time reversal makes them meet, and 3.7 meV higher than the band there. Near Γ they part by 2αk, with α of 0.09 eV Å along [1 0 0] and next to nothing across it. But the edge lies in a direction in which they part far less, so it has been moved by something else, and no linear coefficient describes it.", "Spins at the conduction edge: the band's two branches lie 1.5 meV apart. The edge is a valley away from the k-points at which time reversal makes them meet, so it has no linear coefficient."]}, "run_times": {"this_property": ["r²SCAN single point, 2 runs (18 atoms): 15 s (48 k-points) and 23 s (180 k-points) on 4 vCPUs (Intel Xeon).", "r²SCAN single point with band energies (18 atoms, 48 k-points, bands at 72 k-points): 5 s on 16 vCPUs (AMD EPYC).", "r²SCAN single point with band energies (18 atoms, 48 k-points, bands at 15 k-points): 16 s on 4 vCPUs (Intel Xeon).", "r²SCAN+SOC single point with band energies (18 atoms, 48 k-points, with a search for the band edges over many further k-points): 42 s on 16 vCPUs (Intel Xeon).", "Together these used 16 vCPU-minutes."]}}